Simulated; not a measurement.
{"formula": "V3FeRu", "space_group": "C2/m", "property": "magnetocrystalline anisotropy and orbital moments", "method": {"name": "r²SCAN with spin–orbit coupling, in the projected form, by second variation, summed by tetrahedra", "program": "dft", "known_error": "On 20 ferromagnetic metals in our tests, given their measured structures and orders, it had the measured easy direction for 16 and the anisotropy constant within a factor of two for 10, but another order can reverse its sign. r²SCAN has no unique form for spins that can tilt. On 60 random magnets with small cells, in the DFT code but with smearing, older PAW data and coarser k-meshes, the spin–orbit part in its multicollinear form, which we trust less, differed from the projected form's by a median of 21%, and had the other sign for 6. In the projected form, second variation came within 10% of self-consistent runs for 56 of the 58 of those that had both."}, "notes": ["In the calculated order, spins are opposed in all of the Fe–V4 pairs at 2.51 Å and in all of the Fe–V1 pairs at 2.56 Å. An element's sites are numbered as they come in the structure. The real crystal's pattern can be another.", "The anisotropy field is 2K/M, the magnetic hardness is √(K/μ₀M²), and the bound on the energy product is for a coercivity as large as that field.", "The anisotropy is for 0 K, and includes the dipolar energy. We haven't tested the orbital moments against measurements.", "The remaining notes are on the crystal's structure and ground state.", "r²SCAN puts the magnetic metals Cr, Fe and Co too low in energy beside many of their compounds, so one that has been made can seem unstable, most of all where that element is among its competing phases.", "r²SCAN can give a metal moments that are too large, or that the real one lacks, and can choose the wrong order."], "caution": "The crystal's structure or ground state is in some doubt; see the notes after the results.", "structure": {"cell": {"a": 12.271, "b": 4.158, "c": 5.127, "beta": 98.62}, "sites": [["V", "2a", 0, 0, 0], ["V", "2c", 0, 0, 0.5], ["V", "4i", 0.1995, 0, 0.3948], ["V", "4i", 0.3973, 0, 0.2978], ["Fe", "4i", 0.1974, 0, 0.8967], ["Ru", "4i", 0.3993, 0, 0.7958]], "relaxed_in": "r²SCAN", "starting_structure": "a calculated one from the Alexandria database"}, "values": {"anisotropy_constant_MJ_per_m3": 0.14, "anisotropy_energy_meV_per_magnetic_atom": 0.018, "easy_axis": "[0.11 0 1]", "hard_axis": "[1 0 −0.30]", "direction_is_clear_of_the_k_point_error": true, "anisotropy_field_T": 1.1, "magnetic_hardness_parameter": 1.3, "bound_on_the_energy_product_kJ_per_m3": 20, "spin_magnetisation_T": 0.32, "orbital_moments_μB": {"spins along [0.11 0 1]": {"V1": -0.017, "V2": -0.001, "V3": -0.005, "V4": -0.012, "Fe": 0.053, "Ru": 0.007}, "spins along b": {"V1": -0.018, "V2": -0.005, "V3": -0.007, "V4": -0.013, "Fe": 0.05, "Ru": 0.009}}}, "ground_state": {"method": "r²SCAN", "program": "dft", "energy_above_hull_meV_per_atom": 97, "magnetic_order": "ferrimagnetic", "kind_of_order_is_decided_in_this_method": false}, "notes_on_the_results": {"notes": ["Spin–orbit coupling is added to the collinear state by second variation. In r²SCAN the spin moments within atomic spheres are V1 −0.64, V2 0.76, V3 −0.15, V4 −0.64, Fe 2.55, Ru 0.25 μB. The magnetic atoms are taken to be those of V1, V2, V4 and Fe.", "The easiest direction is [0.11 0 1]. Spins along b cost 0.0184 meV per magnetic atom more, and along [1 0 −0.30], the hardest, 0.0298. The barrier between the first two is K = 0.137 MJ/m³, to within about 0.020 from the k-points and how they are summed.", "In meV per magnetic atom, the energy along b less that along [0.11 0 1] is made of +0.0234 from spin–orbit coupling in second variation with smearing, +0.0017 from removing the smearing and −0.0067 from the dipolar fields between the atoms (without a sample's shape). Half the change in each element's spin–orbit energy is V +0.0059, Fe +0.0165, Ru +0.0008. That splits what two elements cause together equally between them, and would add up to the first part if second order were exact.", "Orbital moments are means over a site's atoms, projected on orthogonalised (Löwdin) atomic orbitals, in second variation, and positive where parallel to the atom's spin.", "The dipolar part is summed over the spin density of the run without spin–orbit coupling. It leaves out each atom's field on itself, taking an atom to be all the points that lie nearest to it. With touching spheres as the atoms, it would be −0.0066 meV per magnetic atom, in place of −0.0067.", "In its projected form, r²SCAN sees the spin density only along the direction that is being tested, so a tilt of the spins away from that direction has no exchange field.", "The finest k-mesh has 2,592 points. The directions' energies are summed on it by tetrahedra, which have no smearing but converge more slowly with the k-mesh. The density, the spin and orbital moments and the elements' shares have a Gaussian smearing of 0.1 eV. The PAW data and the cutoff, of 561 eV, are the defaults of the DFT code.", "The remaining notes are on the crystal's structure and ground state.", "The magnetic order is undecided, since the lowest states are too close to rank with confidence."]}, "run_times": {"this_property": ["r²SCAN single point (10 atoms, 324 k-points, spin-polarised): 26 s on 8 vCPUs (Intel Xeon).", "NumPy and SciPy, dipolar sum over the spin density: 3 s on 8 vCPUs (Intel Xeon).", "r²SCAN single point with force-theorem magnetic anisotropy, continued from the converged state (10 atoms, 324 k-points, 2,592-point k-mesh for the non-self-consistent bands, spin-polarised): 4.0 min on 8 vCPUs (Intel Xeon).", "Together these used 36 vCPU-minutes."]}}